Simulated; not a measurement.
{"formula": "Cs3LiCo2Br8", "space_group": "P-3m1", "property": "orbital make-up of the electronic states", "method": {"name": "r²SCAN+U+rVV10 (U = 2.3 eV on Co), with Löwdin's projections of the states", "program": "our DFT code", "known_error": "In our tests on eleven compounds of Cr to Ni, VASP's U, which acts on other orbitals than our DFT code's, gave the d states 1 to 9 points more of the valence edge, in one made the lowest empty state another band's, and moved the d states' centre up by up to 0.4 eV and the anion's p down by up to 0.6 in the five where those were compared, while another choice of orbitals often changes a share by 10 to 60% of itself."}, "notes": ["Our DFT code projects the states on free atoms' orbitals, made orthogonal by Löwdin's method, and our own script averages over energy, so counts and shares are approximate.", "A shell's centre is the mean energy of the middle 80% of its filled states, over all its element's atoms, and its marks are the means around their 10% and 90% points. Its count includes its share of the bonds, so a formally empty shell has one too.", "Energies are from the valence-band top, and states are counted down to −12 eV, or −17 for Cs 5p and Br 4p. A shell may have gaps between its marks, so its centre is a mean and needn't be a level. Weight in a distant band can pull a mark far out, and the centre too.", "The U lowers the filled states of the shell that it acts on and raises the empty ones, so these figures depend on its size.", "The shares of the highest filled and the lowest empty state are means over any states that are degenerate with them. Those within 0.3 eV can differ, since a flatter band nearby can outweigh that state.", "The rest of the states lies in shells that aren't named, such as most elements' outer s, or in no orbital, as between the atoms. Most metals' empty p shells aren't projected on, so their neighbours' counts and shares take in part of that weight.", "The empty d shell of Cs isn't projected on, so the other atoms' shares take in part of that weight.", "These states are calculated without spin–orbit coupling, which would split Br 4p and Cs 5p.", "The remaining notes are on the crystal's structure and ground state.", "In our tests on five chlorides and bromides, the gap in r²SCAN with a U was up to 1.5 eV too narrow.", "r²SCAN+U+rVV10 can choose the wrong magnetic order, or give one to a crystal that really has none."], "caution": "The crystal's structure or ground state is in some doubt; see the notes after the results.", "values": {"filled_shells": {"Cs 5p": {"electrons_per_atom": 6.0, "centre_eV": -6.67, "lower_mark_eV": -6.8, "upper_mark_eV": -6.6}, "Co 3d": {"electrons_per_atom": 7.3, "centre_eV": -3.06, "lower_mark_eV": -4.6, "upper_mark_eV": -0.5}, "Br 4p": {"electrons_per_atom": 5.7, "centre_eV": -1.33, "lower_mark_eV": -3.1, "upper_mark_eV": -0.3}}, "shares_within_0.3_eV_of_the_valence_band_top_percent": {"Br 4p": 79, "Co 3d": 20, "the rest": 1}, "shares_within_0.3_eV_of_the_conduction_band_bottom_percent": {"Co 3d": 84, "Br 4p": 10, "the rest": 6}, "shares_of_the_highest_filled_state_percent": {"Br 4p": 80, "Co 3d": 19, "the rest": 1}, "shares_of_the_lowest_empty_state_percent": {"Co 3d": 82, "Br 4p": 10, "the rest": 8}}, "structure": {"cell": {"a": 7.52, "c": 9.782}, "sites": [["Cs", "1a", 0, 0, 0], ["Cs", "2d", "1/3", "2/3", 0.3682], ["Li", "1b", 0, 0, 0.5], ["Co", "2d", "1/3", "2/3", 0.7745], ["Br", "2d", "1/3", "2/3", 1.0161], ["Br", "6i", 0.1623, 0.8377, 0.6779]], "relaxed_in": "r²SCAN+U+rVV10 (U = 2.3 eV on Co)", "starting_structure": "a calculated one from the Alexandria database"}, "ground_state": {"method": "r²SCAN+U+rVV10", "program": "our DFT code", "energy_above_hull_meV_per_atom": 30, "magnetic_order": "antiferromagnetic"}, "notes_on_the_results": {"notes": ["The highest energy at which Cs 5p holds most of the states is −6.58 eV, and the next band begins 1.90 eV above that.", "The remaining notes are on the crystal's structure and ground state.", "The electrons with a U may settle in several states, and this is the lowest that a search found in this cell."]}, "run_times": {"this_property": ["Our DFT code, r²SCAN+U+rVV10 single point with density of states (28 atoms, 36 k-points, 240-point k-mesh for the density of states, spin-polarised): 6.6 min on 16 vCPUs (Intel Xeon)."]}}